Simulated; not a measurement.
{"step": "Cu(dmap)* → Cu* + dmap*", "abbreviations": {"dmap": "1-dimethylamino-2-propoxide, C5H12NO"}, "face": "θ-CuAl₂(001)", "about": "Part of a network of reactions for the thermal atomic layer deposition of CuAl2 on itself. The slab was cut from the crystal at rev-vdW-DF2's lattice (a = 6.044, c = 4.870 Å), and is 7.1 Å thick, with its lowest 55% of atoms held and Al outermost. In rev-vdW-DF2 it had the lowest surface energy of 29 endings of 9 low-index faces that aren't polar, each in its smallest cell, at chemical potentials midway between those of the film's equilibria with its two neighbouring solids. In rev-vdW-DF2's tests of this slab with Cl, CO and an adatom, a finer k-mesh than the energies' moved an energy of adsorption by up to 0.07 eV (5.8%), a wider cell (where the site was the same) by 0.02 eV (1.8%), and more held layers by 0.10 eV (8.0%), where the percentages are of those energies' mean size. The film is taken to be this form of the crystal, though it may grow in another, or be amorphous.", "method": "Plane-wave PAW DFT in our DFT code. rev-vdW-DF2 made the structures and vibrations, from starts that learned potentials proposed, and r²SCAN+rVV10, optB88-vdW and RPBE are single points on those structures. optB88-vdW is close kin to rev-vdW-DF2, so their agreement shows little, and RPBE has no dispersion, so it binds large fragments too weakly. A star marks what is adsorbed. Each fragment is alone in its cell on a clean face, where a film that grows is crowded and rough. Energies are electronic, with no zero-point energy unless they say so. The slab is Al64Cu24, with its lowest 48 atoms held, in a cell of 1.46 nm² by 25 Å, with a dipole correction. Its k-mesh is 3×3 for structures and 3×3 for energies, which are extrapolated from a Gaussian smearing of 0.2 eV. Each energy had a search for lower electronic states. rev-vdW-DF2's also tested for a magnet, and the other methods have spin only where it found one. Wavenumbers are with the slab held still, so by the reduced mass the stretch of a bond to one of its atoms is too low, by up to about half where that atom is much the lighter. Reactants and products are each at their lowest found, and apart, from runs that aren't among those timed here. Atoms count as bonded within 1.22 times the sum of their covalent radii plus 0.1 Å, and hollows of different stacking aren't told apart.", "search": "The learned potential PET-MAD began 32 scans, and refined the lowest, which it also tried at 24 other places. Another learned potential climbed from 32 copies of the lowest tops. DFT tried 3 of the lowest paths, and a lower one may exist. Moves between sites and conformers are taken to be faster than the step. One calculator jumped between all these structures, which is the likely cause of any warning on its trajectory's energy.", "known_errors": ["Against 15 barriers of small molecules on Ru, Rh, Ir and NiAl, derived from measurements (three are those of functionals that match molecular beams, one of them RPBE), the mean absolute error was 0.41 eV (46% of the mean size) in rev-vdW-DF2, 0.50 (55%) in r²SCAN+rVV10, 0.35 (39%) in optB88-vdW and 0.16 (18%) in RPBE. On average rev-vdW-DF2 put the 7 from the gas 0.56 eV (77%) too low, the 5 splittings on the surface 0.29 eV (31%) too low and the 3 recombinations 0.28 eV (22%) too high. In rev-vdW-DF2, 29 differences between them of over 0.2 eV (0.87 on average) were 58% off, and 86% had the right sign. So rev-vdW-DF2 missed our pass mark (0.2 eV and 25%, with differences under 50% off and 85% right in sign). RPBE met it. Trends between faces are barely tested. No measured case had a halogen, a precursor or a large ligand, or was on Mo or a silicide.", "In all 26 whole reactions that were checked against tabulated enthalpies (of metal halides, carbonyls and RuO₄), all four methods put the way from the gaseous precursor to the film too far uphill, by a mean 1.6 to 1.9 eV a molecule (47% to 57% of the mean size). Their spread doesn't show this error, and how it's shared among the steps is unknown.", "A random 162 steps were searched again on PET-MAD alone, about three times as hard and from another seed. In rev-vdW-DF2 its top was over 0.1 eV lower (about 14% of a typical barrier) in 24, and that much higher in 11. Only 10 of the lower ones were converged saddles that lead to the products, and those were at most 0.5 eV lower.", "As a test of the program alone, VASP made r²SCAN+rVV10 single points on the same structures for 1099 steps of smaller fragments without spin. Its barriers differed from our DFT code's by a mean 0.004 eV (0.6% of their mean size), and by at most 0.03."], "outcome": "The top is a saddle that was converged on DFT's forces, with a negative curvature along its mode. DFT relaxations from its two sides gave the structures before and after it. Those could stop at 0.05 eV/Å, so either may be a shelf and no true minimum.", "top_above_the_reactants_eV": {"rev-vdW-DF2": 0.44, "r²SCAN+rVV10": 0.41, "optB88-vdW": 0.37, "RPBE": 0.42, "range": "0.07 eV, 17% of their mean size (0.07 eV without RPBE)"}, "reaction_energy_eV": {"rev-vdW-DF2": -0.16, "r²SCAN+rVV10": -0.23, "optB88-vdW": -0.22, "RPBE": -0.05, "range": "0.18 eV, 109% of their mean size (0.07 eV without RPBE)", "signs": "agree"}, "rates": {"about": "By transition-state theory, at kT/h over the highest in free energy of the top and the two sides, with no tunnelling, diffusion or count of equivalent paths. Where two fragments meet, a constant is per site, and is to be multiplied by both coverages. The adsorbate's atoms vibrate harmonically on a rigid slab, with imaginary modes and those under 50 cm⁻¹ raised to that, which understates the entropy of what is loosely bound.", "°C": [200, 300, 400], "forward": {"rev-vdW-DF2_zero_point_change_to_the_top_eV": -0.03, "rev-vdW-DF2_prefactor_over_the_top_at_300_°C_per_s": "4.1e+12", "log10_rate_constant_per_s": {"rev-vdW-DF2": [8.3, 9.0, 9.6], "r²SCAN+rVV10": [8.6, 9.3, 9.8], "optB88-vdW": [9.0, 9.6, 10.1], "RPBE": [8.4, 9.2, 9.7], "range": [0.7, 0.6, 0.5], "range_without_RPBE": [0.7, 0.6, 0.5]}}, "backward": {"rev-vdW-DF2_zero_point_change_to_the_top_eV": -0.04, "rev-vdW-DF2_prefactor_over_the_top_at_300_°C_per_s": "5.8e+12", "log10_rate_constant_per_s": {"rev-vdW-DF2": [6.8, 7.8, 8.6], "r²SCAN+rVV10": [6.4, 7.5, 8.3], "optB88-vdW": [6.8, 7.9, 8.6], "RPBE": [8.1, 9.0, 9.6], "range": [1.7, 1.5, 1.3], "range_without_RPBE": [0.4, 0.4, 0.3]}}}, "in_rev-vdW-DF2": {"apart": {"Cu(dmap)*": "Cu to 4 Al and 1 Cu; O to 2 Al", "Cu*": "Cu to 4 Al and 2 Cu", "dmap*": "O to 2 Al; N to 1 Al"}, "along_the_path": {"before": {"eV_against_the_top_on_the_structures_mesh": -0.27, "parting_Cu1–N12_Å": 2.13, "bonded": "Cu to 3 Al and 2 Cu; O to 2 Al"}, "top": {"eV_against_the_top_on_the_structures_mesh": 0.0, "parting_Cu1–N12_Å": 3.15, "bonded": "Cu to 4 Al and 2 Cu; O to 2 Al"}, "after": {"eV_against_the_top_on_the_structures_mesh": -0.44, "parting_Cu1–N12_Å": 3.82, "bonded": "Cu to 6 Al and 2 Cu; O to 2 Al; N to 1 Al"}}, "at_the_top": {"bonds_to_the_slab_Å": {"Cu1–Al(s)": [2.34, 2.35, 2.36, 2.58], "Cu1–Cu(s)": [2.56, 2.57], "O8–Al(s)": [1.85, 1.89]}, "own_bonds_Å": {"C2–C6": 1.52, "C6–O8": 1.47, "C6–C9": 1.52, "C9–N12": 1.46, "N12–C13": 1.46, "N12–C17": 1.46}, "bader_charge_e": -2.15, "bader_charges_e": {"Cu1": -1.14, "C2": 0.0, "C6": 0.43, "O8": -1.48, "C9": 0.34, "N12": -0.96, "C13": 0.33, "C17": 0.32}, "work_function_eV": {"clean": 4.06, "with_it": 3.41}, "d_band_centre_of_the_bonded_atoms_when_clean_eV": -3.8, "largest_move_of_a_slab_atom_Å": 0.77, "wavenumbers_cm-1": "48 56 75 78 100 123 145 170 196 201 206 235 260 269 304 357 413 425 468 510 548 820 830 901 908 1026 1030 1036 1073 1084 1116 1139 1184 1246 1271 1291 1317 1357 1363 1388 1407 1421 1425 1431 1437 1440 1441 1446 2819 2826 2837 2900 2933 2955 2961 2978 2998 3000 3011 3019", "structure_Å": "Cu1 0.00 0.00 0.26; C2 2.73 -4.07 3.22; H3 2.30 -4.29 4.21; H4 2.59 -4.97 2.59; H5 3.81 -3.89 3.34; C6 2.04 -2.87 2.61; H7 0.96 -3.08 2.50; O8 2.57 -2.61 1.27; C9 2.26 -1.61 3.43; H10 3.30 -1.29 3.28; H11 2.14 -1.85 4.52; N12 1.37 -0.52 3.04; C13 1.95 0.78 3.38; H14 2.14 0.88 4.47; H15 1.27 1.58 3.07; H16 2.90 0.91 2.84; C17 0.05 -0.66 3.65; H18 -0.41 -1.61 3.35; H19 0.11 -0.64 4.76; H20 -0.60 0.15 3.31; Al(s) 0.13 -0.14 -2.31; Cu(s) 2.17 0.77 -0.88; Cu(s) -0.74 -2.18 -0.86; Al(s) -2.30 -0.43 0.39; Al(s) 0.39 2.31 0.35; Al(s) 1.68 -1.62 -0.08; Al(s) 3.65 -3.67 0.21"}}, "doubts": ["Some of these results are doubtful; see the notes after them."], "notes_on_the_results": {"doubts": ["Cu* moves distant atoms of the slab by up to 0.63 Å, so its energy may include a change of the face itself.", "On a rigid slab the saddle has no imaginary mode, so its lowest one is left out of the rates.", "The top moves an atom of the slab by 0.77 Å, so it doesn't simply lie on the face as that was cut."]}, "run_times": ["a search for a fragment's poses with the learned potential PET-MAD (108 atoms): 598 s on 16 vCPUs (AMD EPYC).", "a search for a step's saddles with the learned potential PET-MAD (108 atoms): 2,387 s on 16 vCPUs (Intel Xeon).", "rev-vdW-DF2 search for a saddle and its ends in our DFT code, with the learned potential PET-MAD choosing the steps, 2 runs (108 atoms): 1,688 to 1,957 s each on 32 vCPUs (Intel Xeon).", "rev-vdW-DF2 relaxation of a slab in our DFT code (88 atoms): 45 s on 16 vCPUs (AMD EPYC).", "rev-vdW-DF2 single point on a slab in our DFT code, with a search for lower electronic states, 3 runs (88 to 108 atoms): 29 to 849 s each on 16 vCPUs (AMD EPYC, Intel Xeon).", "r²SCAN+rVV10 single point on a slab in our DFT code, with a search for lower electronic states, 2 runs (88 to 108 atoms): 112 to 154 s each on 16 vCPUs (AMD EPYC).", "optB88-vdW single point on a slab in our DFT code, with a search for lower electronic states, 2 runs (88 to 108 atoms): 32 to 47 s each on 16 vCPUs (AMD EPYC).", "RPBE single point on a slab in our DFT code, with a search for lower electronic states, 2 runs (88 to 108 atoms): 34 to 40 s each on 16 vCPUs (AMD EPYC).", "searches for saddles and their ends with a learned potential, and not DFT (108 atoms): 42 s on one shared H100.", "rev-vdW-DF2 force constants of an adsorbate by finite differences in our DFT code, 4 runs (108 atoms): 758 to 1,147 s each on 16 vCPUs (AMD EPYC, Intel Xeon)."]}